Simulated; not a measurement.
{"material": "amorphous SiO₂/largely crystalline HfO₂ with an oxide layer of 75% Ca and 25% La", "family": "dipole layers between amorphous silica and largely crystalline hafnia", "design": {"dopant": "La", "codopant": "Ca", "share": 75}, "added_cations_1e14_per_cm2": {"Ca": 5.44, "La": 1.81}, "method": "Learned potentials made this structure. NEP89 quenched the two films, and PET-MAD relaxed them, and then, with every mass set to 25 u, melted the middle of the stack at 5000 K, held it at 3200 K for 4.5 ps, cooled it to 1400 K in 9 ps and then to 100 K, and relaxed it. r²SCAN at 500 eV (PAW, Γ point, dipole correction) then relaxed it for up to 12 steps, towards 0.12 eV/Å. Atoms tagged 0 stayed where the potentials put them, and those tagged 2 moved as one body. The undoped stacks' and crystalline oxides' values were calculated beforehand in the DFT code, with the same PAW files. A threshold shift is the vacuum step of a blank, which is the same stack with a layer of HfO₂, less this stack's.", "check_against_measurements": "This method missed its check: for six elements, differences between mean shifts were 0.32 V off, where 0.25 was allowed and predicting no change gives 0.44. That supports a large change's direction, and not its size. The other quantities are unchecked. No measured shift was compared for Ca.", "limits": "There is no silicon channel, gate metal or fixed charge, and the layer was put at the interface by hand. The potentials have no explicit long-range electrostatics. PET-MAD's energies favour large dipoles more than r²SCAN's do, so it probably exaggerates differences between layers. The slab's free faces can set its gap. The melt's height is fixed by an assumed volume for each oxide, which the added thickness mostly repeats.", "note": "This is one small glass. Its step scatters from glass to glass by 0.6 to 1.2 V, depending on the layer, so only the mean of many is a prediction. A state's shares are as the DFT code divides it among the atoms, and another division would give other shares.", "zero_of_the_shifts": "The blank only adds HfO₂ to HfO₂, which should shift nothing, yet its vacuum step lies 0.26 ± 0.05 V from that of the stack with no layer, for an unknown cause. So the zero of these shifts is unsure by about that much, and those from the blank were mostly more negative than the measured ones.", "threshold_shift_of_all_cells_V": {"mean": -0.811, "standard_error": 0.077, "cells": 128, "mean_from_the_stack_with_no_layer": -0.547}, "r2SCAN": {"vacuum_step_hafnia_less_silica_eV": -1.838, "slab_gap_eV": 3.681, "highest_filled_state_shares": {"O": 0.94, "Si": 0.02, "Hf": 0.01, "Ca": 0.02, "La": 0.01}, "lowest_empty_state_shares": {"O": 0.39, "Si": 0.0, "Hf": 0.61, "Ca": 0.0, "La": 0.0}, "threshold_shift_V": -0.089, "largest_force_left_eV_per_angstrom": 0.029, "dopants": {"Ca": {"effective_coordination_number": 5.24, "oxygen_bond_angstrom": 2.357, "share_of_its_oxygens_on_Si": 0.43, "share_of_its_oxygens_on_Hf": 0.65}, "La": {"effective_coordination_number": 4.74, "oxygen_bond_angstrom": 2.36, "share_of_its_oxygens_on_Si": 0.6, "share_of_its_oxygens_on_Hf": 0.4}}, "Si_O_Si_bridges": 42, "oxygens_on_one_Si": 12, "O_O_bonds": 0}, "structure_from_the_learned_potentials": {"cell_angstrom": [10.5, 10.5, 29.0], "elements": "O O O O Si O O Si Si Si O O Si O O O O Si Si O O O O O Si Si O Si O O O O O Si Si Si O Si Si Si Si O O O O O O Si O O O O O O O O O O Si Si Si O O Si O O Si O O O Si O O O O O Hf O O Hf O O O O Hf O O O O O O O Hf O Hf O Hf O O Hf O O Hf Hf Hf Hf O Hf Hf O O Hf O O Hf O O O O O O Hf Hf O Hf O O O O O Hf Hf Hf O O Hf O Hf O O Hf O O O O Ca O Ca Ca Ca O Ca Ca O O La La O O O O", "tags": "10110100000110001001000101100101011111111000110110010101111011101001000121111222212212211111221112221112111221121212212121112112121222221221122211111111111111111", "positions_angstrom": [[9.928, 6.37, 10.208], [8.428, 9.501, 7.534], [1.379, 2.668, 9.558], [1.792, 7.982, 12.79], [6.46, 1.243, 6.058], [8.558, 8.497, 12.059], [7.334, 5.438, 5.775], [0.918, 10.482, 6.572], [5.293, 10.36, 8.302], [8.407, 6.592, 6.233], [3.147, 2.494, 6.141], [6.107, 3.953, 16.107], [8.597, 9.352, 10.648], [2.041, 4.934, 6.111], [6.105, 4.55, 8.024], [6.341, 0.931, 7.65], [5.107, 10.31, 9.92], [0.314, 2.493, 8.385], [7.405, 8.448, 8.23], [8.478, 10.182, 13.821], [0.814, 1.424, 7.294], [8.409, 8.034, 5.403], [5.873, 8.886, 7.841], [5.04, 5.297, 10.224], [0.693, 5.272, 6.979], [5.003, 10.333, 11.545], [5.106, 1.357, 12.077], [3.574, 0.929, 6.186], [9.287, 2.164, 8.778], [8.228, 3.081, 11.09], [3.861, 0.274, 7.662], [3.604, 9.738, 12.112], [2.281, 0.068, 5.674], [1.029, 9.361, 9.392], [2.319, 6.438, 12.496], [7.46, 9.122, 13.187], [4.394, 3.897, 12.333], [0.963, 6.531, 9.812], [8.952, 1.856, 10.409], [6.618, 2.426, 16.163], [2.545, 9.389, 13.3], [7.872, 6.982, 7.725], [10.147, 10.115, 5.623], [5.003, 0.852, 5.388], [6.216, 9.57, 12.254], [1.704, 7.996, 9.867], [0.218, 3.897, 7.643], [4.209, 2.549, 11.487], [2.652, 2.062, 11.657], [9.927, 5.966, 6.208], [1.153, 6.205, 8.206], [6.423, 5.608, 12.577], [7.592, 0.254, 5.397], [8.167, 0.43, 10.661], [3.555, 4.084, 8.151], [7.355, 1.965, 14.843], [4.748, 2.769, 9.949], [5.403, 1.327, 16.502], [1.44, 1.561, 10.732], [6.264, 4.364, 6.393], [5.012, 5.344, 11.871], [1.782, 0.13, 10.052], [10.047, 9.345, 10.008], [4.898, 4.13, 9.065], [10.395, 1.55, 11.281], [6.743, 2.852, 5.943], [3.355, 4.049, 6.526], [1.768, 5.806, 11.094], [0.94, 9.397, 7.776], [4.732, 4.597, 5.837], [8.635, 9.6, 5.925], [7.515, 8.508, 9.814], [4.64, 9.582, 21.797], [10.214, 0.886, 15.993], [10.079, 3.942, 13.134], [5.685, 9.499, 17.942], [9.983, 4.459, 17.681], [7.409, 0.835, 23.556], [2.111, 9.58, 21.591], [0.869, 2.582, 23.179], [7.408, 7.838, 23.568], [0.922, 7.691, 19.181], [7.408, 4.331, 23.563], [4.965, 4.336, 23.605], [4.552, 0.919, 18.32], [4.965, 7.83, 23.608], [4.644, 2.584, 21.792], [8.695, 7.933, 19.91], [8.532, 0.852, 19.851], [5.953, 5.84, 18.354], [3.231, 4.31, 19.934], [4.958, 7.343, 16.237], [6.114, 2.582, 23.185], [9.887, 9.581, 21.8], [1.918, 2.771, 19.409], [3.221, 6.261, 17.867], [7.14, 2.446, 19.534], [4.967, 0.834, 23.608], [7.36, 6.091, 21.608], [6.112, 9.582, 23.189], [6.897, 8.195, 14.344], [3.389, 7.865, 19.928], [9.933, 8.134, 17.9], [0.863, 6.082, 23.181], [9.477, 0.918, 17.769], [2.079, 9.475, 19.44], [8.456, 9.543, 17.766], [3.526, 7.832, 22.076], [6.108, 6.083, 23.189], [0.816, 5.438, 16.616], [9.215, 6.408, 14.079], [8.773, 7.834, 22.09], [2.992, 0.85, 19.932], [7.358, 9.584, 21.604], [7.52, 6.224, 19.468], [4.642, 6.084, 21.789], [10.221, 4.336, 23.61], [0.786, 4.632, 19.304], [2.162, 7.835, 23.555], [5.97, 0.672, 19.805], [9.889, 6.086, 21.796], [2.133, 6.074, 19.496], [7.171, 9.557, 19.438], [1.837, 5.747, 13.898], [3.528, 4.333, 22.073], [5.386, 2.807, 18.844], [3.169, 9.746, 17.804], [2.115, 2.585, 21.591], [6.196, 7.825, 19.782], [2.162, 4.329, 23.548], [4.843, 7.566, 18.221], [3.53, 0.832, 22.074], [8.776, 4.334, 22.088], [10.222, 0.834, 23.608], [9.891, 2.586, 21.796], [0.867, 9.58, 23.181], [0.443, 10.114, 18.467], [8.779, 0.834, 22.085], [2.162, 0.83, 23.544], [0.091, 2.489, 18.414], [10.492, 5.09, 14.657], [2.112, 6.089, 21.595], [10.22, 7.83, 23.612], [7.364, 2.588, 21.602], [2.974, 2.343, 17.819], [6.598, 6.059, 14.969], [8.241, 4.274, 19.778], [4.439, 4.282, 17.588], [1.701, 10.386, 16.065], [10.158, 8.586, 14.009], [3.943, 6.454, 12.426], [5.451, 9.462, 15.588], [2.56, 7.063, 15.82], [9.49, 3.784, 15.876], [3.286, 9.136, 14.73], [8.668, 5.293, 11.747], [9.387, 1.815, 13.988], [0.465, 8.317, 16.206], [7.729, 2.163, 17.521], [8.923, 6.267, 17.883], [1.279, 10.326, 13.661]]}, "structure_after_r2SCAN": {"cell_angstrom": [10.5, 10.5, 29.0], "elements": "O O O O Si O O Si Si Si O O Si O O O O Si Si O O O O O Si Si O Si O O O O O Si Si Si O Si Si Si Si O O O O O O Si O O O O O O O O O O Si Si Si O O Si O O Si O O O Si O O O O O Hf O O Hf O O O O Hf O O O O O O O Hf O Hf O Hf O O Hf O O Hf Hf Hf Hf O Hf Hf O O Hf O O Hf O O O O O O Hf Hf O Hf O O O O O Hf Hf Hf O O Hf O Hf O O Hf O O O O Ca O Ca Ca Ca O Ca Ca O O La La O O O O", "tags": "10110100000110001001000101100101011111111000110110010101111011101001000121111222212212211111221112221112111221121212212121112112121222221221122211111111111111111", "positions_angstrom": [[10.039, 6.428, 10.265], [8.428, 9.501, 7.534], [1.382, 2.684, 9.553], [1.896, 7.959, 12.71], [6.46, 1.243, 6.058], [8.616, 8.481, 12.007], [7.334, 5.438, 5.775], [0.918, 10.482, 6.572], [5.293, 10.36, 8.302], [8.407, 6.592, 6.233], [3.147, 2.494, 6.141], [6.312, 4.01, 15.912], [8.656, 9.331, 10.603], [2.041, 4.934, 6.111], [6.105, 4.55, 8.024], [6.341, 0.931, 7.65], [5.218, 10.35, 9.914], [0.314, 2.493, 8.385], [7.405, 8.448, 8.23], [8.644, 10.224, 13.709], [0.814, 1.424, 7.294], [8.409, 8.034, 5.403], [5.873, 8.886, 7.841], [5.08, 5.298, 10.209], [0.693, 5.272, 6.979], [5.095, 10.361, 11.524], [5.136, 1.375, 12.09], [3.574, 0.929, 6.186], [9.287, 2.164, 8.778], [8.288, 3.03, 11.135], [3.861, 0.274, 7.662], [3.68, 9.715, 11.946], [2.281, 0.068, 5.674], [1.091, 9.365, 9.379], [2.461, 6.431, 12.412], [7.596, 9.164, 13.142], [4.442, 3.92, 12.326], [1.055, 6.548, 9.802], [8.975, 1.822, 10.393], [6.815, 2.482, 15.913], [2.636, 9.398, 13.136], [7.872, 6.982, 7.725], [10.147, 10.115, 5.623], [5.003, 0.852, 5.388], [6.272, 9.619, 12.325], [1.797, 8.012, 9.836], [0.218, 3.897, 7.643], [4.241, 2.565, 11.489], [2.682, 2.081, 11.648], [9.927, 5.966, 6.208], [1.153, 6.205, 8.206], [6.524, 5.593, 12.544], [7.592, 0.254, 5.397], [8.195, 0.398, 10.612], [3.555, 4.084, 8.151], [7.53, 2.078, 14.569], [4.765, 2.769, 9.948], [5.59, 1.39, 16.242], [1.488, 1.561, 10.706], [6.264, 4.364, 6.393], [5.105, 5.346, 11.849], [1.846, 0.147, 10.011], [10.113, 9.338, 9.999], [4.898, 4.13, 9.065], [10.434, 1.504, 11.239], [6.743, 2.852, 5.943], [3.355, 4.049, 6.526], [1.925, 5.794, 11.014], [0.94, 9.397, 7.776], [4.732, 4.597, 5.837], [8.635, 9.6, 5.925], [7.546, 8.491, 9.808], [4.882, 9.661, 21.526], [10.448, 0.966, 15.785], [10.299, 3.987, 13.005], [5.896, 9.572, 17.7], [10.156, 4.519, 17.558], [7.65, 0.914, 23.286], [2.352, 9.659, 21.32], [1.11, 2.661, 22.908], [7.65, 7.917, 23.298], [1.14, 7.764, 18.946], [7.65, 4.41, 23.292], [5.207, 4.415, 23.334], [4.772, 0.991, 18.069], [5.207, 7.909, 23.337], [4.886, 2.663, 21.521], [8.917, 8.016, 19.657], [8.751, 0.924, 19.604], [6.172, 5.922, 18.077], [3.463, 4.386, 19.661], [5.108, 7.413, 16.012], [6.355, 2.662, 22.915], [10.129, 9.66, 21.529], [2.146, 2.838, 19.161], [3.432, 6.322, 17.632], [7.351, 2.514, 19.266], [5.208, 0.914, 23.337], [7.601, 6.17, 21.337], [6.354, 9.661, 22.918], [7.129, 8.233, 14.329], [3.614, 7.935, 19.67], [10.141, 8.205, 17.675], [1.105, 6.162, 22.911], [9.696, 0.989, 17.538], [2.299, 9.542, 19.181], [8.676, 9.617, 17.519], [3.767, 7.911, 21.806], [6.35, 6.162, 22.918], [1.006, 5.5, 16.51], [9.374, 6.396, 13.98], [9.014, 7.913, 21.819], [3.231, 0.918, 19.673], [7.6, 9.663, 21.333], [7.728, 6.307, 19.199], [4.884, 6.163, 21.518], [10.462, 4.415, 23.339], [0.986, 4.681, 19.15], [2.404, 7.914, 23.284], [6.193, 0.754, 19.552], [10.13, 6.165, 21.525], [2.326, 6.134, 19.237], [7.39, 9.635, 19.176], [2.022, 5.717, 13.809], [3.77, 4.412, 21.803], [5.597, 2.878, 18.588], [3.386, 9.795, 17.55], [2.357, 2.664, 21.32], [6.42, 7.902, 19.533], [2.404, 4.408, 23.277], [5.045, 7.643, 17.986], [3.772, 0.912, 21.803], [9.018, 4.414, 21.818], [10.463, 0.913, 23.337], [10.133, 2.665, 21.525], [1.109, 9.659, 22.91], [0.66, 10.179, 18.227], [9.02, 0.913, 21.815], [2.403, 0.909, 23.274], [0.307, 2.54, 18.229], [10.671, 5.104, 14.556], [2.354, 6.168, 21.324], [10.461, 7.91, 23.342], [7.606, 2.667, 21.331], [3.17, 2.396, 17.56], [6.801, 6.104, 14.893], [8.49, 4.347, 19.468], [4.627, 4.35, 17.334], [1.897, 10.463, 15.85], [10.278, 8.596, 13.863], [4.08, 6.505, 12.374], [5.566, 9.526, 15.36], [2.742, 7.124, 15.618], [9.69, 3.804, 15.768], [3.406, 9.201, 14.553], [8.764, 5.263, 11.718], [9.591, 1.846, 13.79], [0.672, 8.375, 15.995], [7.913, 2.176, 17.267], [9.108, 6.363, 17.635], [1.376, 10.35, 13.452]]}, "run_times": ["melt and quench of 2 cells with the learned potential PET-MAD, 64 runs (161 atoms): 1,942 to 5,912 s each on 4 vCPUs (AMD EPYC, Intel Xeon).", "r²SCAN relaxation, 128 runs (161 atoms): 113 to 760 s each on 16 vCPUs (AMD EPYC, Intel Xeon).", "HSE06 single point, 4 runs (161 atoms): 579 to 783 s each on 16 vCPUs (AMD EPYC, Intel Xeon)."]}